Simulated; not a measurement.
{"formula": "Rb2MgH4", "space_group": "Pnma", "property": "elastic stiffness", "method": {"name": "r²SCAN, from the stresses under strains of about 1% with the atoms relaxed, at 0 K", "program": "dft", "known_error": "In our tests of r²SCAN on semiconductors and insulators without moments, the bulk modulus was typically 6% from the measured one (167 crystals), and the shear modulus 4%, mostly too high (57)."}, "notes": ["The constants are the independent ones, in Voigt's notation, with x along a and y in the plane of a and b.", "The first three moduli are a polycrystal's, as Hill's means of Reuss's and Voigt's bounds, and they give the sound speeds and the Debye temperature. The hydrostatic bulk modulus is a single crystal's, in the limit of zero pressure. The minimum conductivity is Cahill's estimate of what vibrations alone would carry in the same solid fully disordered, at high temperature, and isn't the crystal's.", "An elastically stable crystal can still have unstable vibrations.", "The remaining notes are on the crystal's structure and ground state.", "The gap in r²SCAN is typically 20 to 30% too narrow, by our tests."], "structure": {"cell": {"a": 8.136, "b": 6.319, "c": 11.138}, "sites": [["Rb", "4c", 0.009, 0.25, 0.1979], ["Rb", "4c", 0.3462, 0.25, 0.9151], ["Mg", "4c", 0.2762, 0.25, 0.5794], ["H", "4c", 0.188, 0.25, 0.4259], ["H", "4c", 0.5013, 0.25, 0.5801], ["H", "8d", 0.1935, 0.0126, 0.6534]], "relaxed_in": "r²SCAN", "starting_structure": "a calculated one from the Materials Project"}, "values": {"bulk_modulus_GPa": 13.8, "shear_modulus_GPa": 7.3, "young_modulus_GPa": 18.6, "poisson_ratio": 0.27, "elastically_stable": true, "elastic_constants_GPa": {"C11": 33.3, "C12": 7.2, "C13": 8.0, "C22": 24.6, "C23": 6.2, "C33": 24.8, "C44": 2.7, "C55": 9.5, "C66": 9.0}, "density_g_per_cm3": 2.31, "hydrostatic_bulk_modulus_GPa": 13.6, "bulk_modulus_bounds_GPa": [13.6, 13.9], "shear_modulus_bounds_GPa": [6.3, 8.3], "universal_anisotropy_index": 1.6, "bulk_over_shear_modulus": 1.88, "young_moduli_along_x_y_z_GPa": [29.5, 22.2, 22.0], "linear_compressibilities_along_x_y_z_per_TPa": [17.2, 28.7, 27.6], "longitudinal_sound_speed_km_per_s": 3.19, "transverse_sound_speed_km_per_s": 1.78, "mean_sound_speed_km_per_s": 1.98, "debye_temperature_K": 216, "minimum_lattice_thermal_conductivity_W_per_m_K": 0.5}, "ground_state": {"method": "r²SCAN", "program": "dft", "energy_above_hull_meV_per_atom": 27, "magnetic_order": "none"}, "notes_on_the_results": {"notes": ["The remaining notes are on the crystal's structure and ground state.", "The crystal lies 27 meV per atom above another structure of this formula, one built by analogy in space group I4/mmm."]}, "run_times": {"this_property": ["r²SCAN relaxation in a fixed cell for the elastic constants, 7 runs (28 atoms, 36 k-points): from 13 s (3 steps) to 26 s (5 steps) on 16 vCPUs (AMD EPYC), summing to 2.1 min."]}}